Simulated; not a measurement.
{"formula": "Ag2MgGeSe4", "space_group": "I-4", "property": "spin–orbit splittings at the band edges", "method": {"name": "r²SCAN with spin–orbit coupling", "program": "dft", "known_error": "In our tests on 11 semiconductors with no atom heavier than tellurium, r²SCAN's split-off energies were typically 5% under the measured ones (in Carrier and Wei, arXiv:cond-mat/0403409), while its gaps are usually too narrow, and its spin splittings have had only one test against measurement (Sakano et al., arXiv:1205.3005)."}, "notes": ["The bands, and so the gap, were made self-consistent with spin–orbit coupling, with no atom moved.", "Coordinates of k are in the reciprocal axes of the conventional cell.", "The remaining notes are on the crystal's structure and ground state.", "r²SCAN+rVV10 puts Cu's and Ag's filled d levels too high, so such a compound's gap is typically 0.6 to 1.1 eV too narrow, and can close."], "values": {"r²SCAN_gap_without_the_coupling_eV": 1.02, "r²SCAN_gap_with_the_coupling_eV": 0.98, "valence_top_at": "near k = (0.04, 0.01, 0)", "conduction_bottom_at": "Γ", "valence_split_off_energy_eV": 0.21, "valence_spin_splitting_meV": 25, "valence_spin_splitting_coefficient_α_eV_Å": 0.31, "conduction_spin_splitting_meV": 0, "conduction_spin_splitting_coefficient_α_eV_Å": "under 0.05"}, "structure": {"cell": {"a": 6.003, "c": 11.291}, "sites": [["Ag", "2a", 0, 0, 0], ["Ag", "2c", 0, 0.5, 0.25], ["Mg", "2b", 0, 0, 0.5], ["Ge", "2d", 0, 0.5, 0.75], ["Se", "8g", 0.2251, 0.2666, 0.63]], "relaxed_in": "r²SCAN+rVV10", "starting_structure": "a calculated one from the Alexandria database"}, "ground_state": {"method": "r²SCAN+rVV10", "program": "dft", "energy_above_hull_meV_per_atom": 29, "magnetic_order": "none"}, "notes_on_the_results": {"notes": ["Without the coupling, the valence edge at Γ has three levels within 206 meV. With it, the second pair of levels there lies 166 meV lower than the first, and the third 335 meV lower. That fits one threefold level which the crystal field has split, with a split-off energy of 206 meV, though the levels' orbitals weren't examined.", "Without the coupling, the conduction edge isn't a threefold level that lies clear of the other bands, so it gets no split-off energy.", "Spins at the valence edge: the band's two branches lie 25 meV apart. The edge lies 0.039 Å⁻¹ from Γ, where time reversal makes them meet, and 5.6 meV higher than the band there. Near Γ they part by 2αk, with a linear coefficient α of 0.31 eV Å across [0 0 1] and next to nothing along it. The spins turn the opposite way to k as k goes round the point, in Dresselhaus's pattern. Their component along any one axis makes up at most 50% of their squared length, with each direction of k weighted by its splitting squared.", "Spins at the conduction edge: the band's two branches lie within 1 meV of each other. Near Γ they have no splitting that is linear in k, or one with a coefficient under 0.05 eV Å."]}, "run_times": {"this_property": ["r²SCAN single point, 2 runs (8 atoms): 5 s (4×4×4 k-mesh) and 9 s (200 k-points) on 4 vCPUs (AMD EPYC).", "r²SCAN single point with band energies, 2 runs (8 atoms, 4×4×4 k-mesh): 8 s (bands at 3 k-points) and 21 s (bands at 62 k-points) on 4 vCPUs (AMD EPYC).", "r²SCAN+SOC single point with band energies (8 atoms, 4×4×4 k-mesh, with a search for the band edges): 80 s on 16 vCPUs (AMD EPYC).", "Together these used 24 vCPU-minutes."]}}